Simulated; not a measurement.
{"formula": "CoMnCrO4", "space_group": "P4_122", "property": "magnetic ground state among collinear orders", "method": {"name": "r²SCAN+U (U = 2.3 eV on Co, 1.7 eV on Mn and 1 eV on Cr)", "program": "dft", "known_error": "On oxides and halides with a U in our tests, it told rightly whether a magnet has a net moment or is an antiferromagnet in 158 of 184, missed measured ordered moments by 0.3 μB on average, and gave an order to 10 of 11 that really have none. Its competing phases and elements may have used any of our builds. Put on one zero, their energies agreed within 0.13 meV per atom in nine of ten, but about one magnetic run in fifty ended in another state."}, "notes": ["The moments are spins alone, and a site's is that within a sphere whose radius is about 0.4 of its atom's shortest bond.", "A label such as O2 counts that element's sites, in the structure's order.", "In our tests on oxides, the gap in r²SCAN with a U missed measured ones by 0.5 eV on average, and was about as often too wide as too narrow."], "caution": "Some of these results are doubtful; see the notes after them.", "structure": {"cell": {"a": 5.831, "c": 8.71}, "sites": [["Co", "4c", 0.2479, 0.2479, 0.375], ["Mn", "4a", 0, 0.252, 0], ["Cr", "4b", 0.5, 0.2507, 0], ["O", "8d", 0.0291, 0.247, 0.7519], ["O", "8d", 0.2476, 0.4813, 0.9826]], "relaxed_in": "r²SCAN+U (U = 2.3 eV on Co, 1.7 eV on Mn and 1 eV on Cr)", "starting_structure": "a calculated one from the Open Quantum Materials Database"}, "values": {"magnetic_order": "ferrimagnetic", "kind_of_order_is_decided_in_this_method": true, "net_moment_μB_per_formula_unit": 4.0, "magnetisation_T": 0.63, "site_moments_μB": {"Co": -2.48, "Mn": 3.37, "Cr": 2.41, "O2": -0.05}, "list_of_orders": [{"order": "the ground state's order (spins opposed in none of the Cr–Mn pairs at 2.92 Å, none of the Cr–Cr pairs at 3.00 Å and all of the Co–Mn pairs at 3.44 Å)", "energy_meV_per_magnetic_atom": -51}, {"order": "spins opposed in 1/4 of the Cr–Mn pairs at 2.92 Å, none of the Cr–Cr pairs at 3.00 Å and 3/4 of the Co–Mn pairs at 3.44 Å", "energy_meV_per_magnetic_atom": -47}, {"order": "spins opposed in half of the Cr–Mn pairs at 2.92 Å, all of the Cr–Cr pairs at 3.00 Å and all of the Co–Mn pairs at 3.44 Å", "energy_meV_per_magnetic_atom": -45}, {"order": "spins opposed in all of the Cr–Mn pairs at 2.92 Å, all of the Cr–Cr pairs at 3.00 Å and half of the Co–Mn pairs at 3.44 Å", "energy_meV_per_magnetic_atom": -44}, {"order": "Co and Cr opposed to Mn (spins opposed in all of the Cr–Mn pairs at 2.92 Å, none of the Cr–Cr pairs at 3.00 Å and all of the Co–Mn pairs at 3.44 Å)", "energy_meV_per_magnetic_atom": -36}, {"order": "Co and Mn opposed to Cr (spins opposed in all of the Cr–Mn pairs at 2.92 Å, none of the Cr–Cr pairs at 3.00 Å and none of the Co–Mn pairs at 3.44 Å)", "energy_meV_per_magnetic_atom": -34}, {"order": "parallel spins", "energy_meV_per_magnetic_atom": 0}]}, "ground_state": {"method": "r²SCAN+U", "program": "dft", "energy_above_hull_meV_per_atom": 18}, "notes_on_the_results": {"notes": ["By their coarse meshes of k-points, the list's energies can be several meV off.", "Spins are parallel out to 3.01 Å, and opposed in all of the Co–Mn pairs at 3.43 Å and in all of the Co–Cr pairs at 3.44 Å.", "This is the lowest state found from 54 collinear starts. The list's distances and energies, per Co or Mn or Cr atom, are from rougher runs with fewer k-points, on the structure relaxed from parallel spins. With the two compared states relaxed and with the full k-points, this state lies 53 meV per Co or Mn or Cr atom below parallel spins. The list leaves out further states, from −44 up.", "The electrons with a U may settle in several states, and this is the lowest that a search found in this cell."]}}